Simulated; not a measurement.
{"material": "amorphous SiO₂/largely crystalline HfO₂ with an oxide layer of 75% Sc and 25% Ba", "family": "dipole layers between amorphous silica and largely crystalline hafnia", "design": {"dopant": "Ba", "codopant": "Sc", "share": 75}, "added_cations_1e14_per_cm2": {"Ba": 1.81, "Sc": 5.44}, "method": "Learned potentials made this structure. NEP89 quenched the two films, and PET-MAD relaxed them, and then, with every mass set to 25 u, melted the middle of the stack at 5000 K, held it at 3200 K for 4.5 ps, cooled it to 1400 K in 9 ps and then to 100 K, and relaxed it. r²SCAN at 500 eV (PAW, Γ point, dipole correction) then relaxed it for up to 12 steps, towards 0.12 eV/Å. Atoms tagged 0 stayed where the potentials put them, and those tagged 2 moved as one body. The undoped stacks' and crystalline oxides' values were calculated beforehand in the DFT code, with the same PAW files. A threshold shift is the vacuum step of a blank, which is the same stack with a layer of HfO₂, less this stack's.", "check_against_measurements": "This method missed its check: for six elements, differences between mean shifts were 0.32 V off, where 0.25 was allowed and predicting no change gives 0.44. That supports a large change's direction, and not its size. The other quantities are unchecked. No measured shift was compared for Ba. Measured with Sc alone, in other stacks: −0.05 V for a whole film of its oxide, with fixed charge taken out (Adachi et al., ECS Transactions 11(4), 157, 2007).", "limits": "There is no silicon channel, gate metal or fixed charge, and the layer was put at the interface by hand. The potentials have no explicit long-range electrostatics. PET-MAD's energies favour large dipoles more than r²SCAN's do, so it probably exaggerates differences between layers. The slab's free faces can set its gap. The melt's height is fixed by an assumed volume for each oxide, which the added thickness mostly repeats.", "note": "This is one small glass. Its step scatters from glass to glass by 0.6 to 1.2 V, depending on the layer, so only the mean of many is a prediction. A state's shares are as the DFT code divides it among the atoms, and another division would give other shares.", "zero_of_the_shifts": "The blank only adds HfO₂ to HfO₂, which should shift nothing, yet its vacuum step lies 0.26 ± 0.05 V from that of the stack with no layer, for an unknown cause. So the zero of these shifts is unsure by about that much, and those from the blank were mostly more negative than the measured ones.", "threshold_shift_of_all_cells_V": {"mean": -0.555, "standard_error": 0.081, "cells": 128, "mean_from_the_stack_with_no_layer": -0.291}, "r2SCAN": {"vacuum_step_hafnia_less_silica_eV": 0.372, "slab_gap_eV": 3.599, "highest_filled_state_shares": {"O": 0.96, "Si": 0.0, "Hf": 0.04, "Sc": 0.0, "Ba": 0.0}, "lowest_empty_state_shares": {"O": 0.25, "Si": 0.02, "Hf": 0.04, "Sc": 0.68, "Ba": 0.01}, "threshold_shift_V": -2.012, "largest_force_left_eV_per_angstrom": 0.119, "dopants": {"Ba": {"effective_coordination_number": 4.87, "oxygen_bond_angstrom": 2.743, "share_of_its_oxygens_on_Si": 0.64, "share_of_its_oxygens_on_Hf": 0.45}, "Sc": {"effective_coordination_number": 4.92, "oxygen_bond_angstrom": 2.078, "share_of_its_oxygens_on_Si": 0.36, "share_of_its_oxygens_on_Hf": 0.72}}, "Si_O_Si_bridges": 40, "oxygens_on_one_Si": 16, "O_O_bonds": 0}, "HSE06_on_that_structure": {"vacuum_step_hafnia_less_silica_eV": 0.313, "slab_gap_eV": 4.797}, "structure_from_the_learned_potentials": {"cell_angstrom": [10.5, 10.5, 29.0], "elements": "O O Si O Si O Si O O O O Si O Si O O Si O O O O O O Si O O O O Si O O O Si Si Si O O Si O O Si O Si O O Si Si O O Si O Si Si O Si Si O O O O O O O O O O O Si O O Si Si O O Hf Hf O O O Hf Hf O O O O Hf Hf O Hf O Hf Hf O O O O O O O Hf Hf O O O O O O O O O Hf Hf O O O Hf Hf O O Hf O Hf O O O O Hf O Hf Hf O Hf Hf O O O O O Hf O Hf O O O O Sc Sc O Ba O O O Sc O O Ba Sc Sc O O O Sc O", "tags": "0000110011101101010100000011000010000101101100111010111101000110010010101112212211121221222121112122111121111221121212222122211122211222121212211111111111111111111", "positions_angstrom": [[2.664, 7.051, 7.479], [5.564, 3.476, 7.951], [6.219, 0.589, 6.981], [2.446, 10.055, 8.891], [4.143, 0.935, 12.983], [10.238, 7.126, 12.269], [6.163, 3.412, 6.45], [1.375, 8.033, 5.447], [4.878, 8.82, 17.723], [6.852, 6.6, 10.083], [1.329, 5.918, 10.771], [8.824, 4.387, 7.268], [4.732, 2.151, 13.871], [6.318, 9.989, 11.626], [7.292, 1.156, 8.093], [1.404, 3.474, 13.062], [5.41, 6.345, 5.957], [4.1, 6.906, 9.92], [6.736, 7.254, 5.648], [9.795, 0.012, 9.348], [0.376, 8.959, 7.698], [8.032, 5.595, 7.948], [9.531, 3.603, 8.509], [0.558, 3.048, 8.531], [3.46, 4.846, 8.529], [6.916, 9.828, 6.246], [5.265, 0.747, 11.726], [7.381, 10.342, 10.448], [0.179, 8.973, 6.1], [4.008, 6.889, 5.263], [3.392, 2.081, 8.551], [5.607, 4.732, 5.633], [1.299, 1.866, 13.069], [7.649, 8.38, 6.438], [3.836, 6.4, 8.406], [9.908, 4.815, 6.128], [5.872, 1.86, 5.984], [7.336, 4.658, 15.328], [5.21, 6.528, 7.555], [0.87, 8.579, 10.272], [10.0, 2.728, 11.133], [7.77, 8.082, 8.049], [5.51, 7.084, 10.848], [9.483, 6.874, 9.712], [9.162, 8.438, 5.801], [3.307, 0.58, 7.928], [8.058, 6.81, 8.998], [10.498, 1.529, 12.109], [9.608, 4.123, 11.835], [0.934, 4.253, 6.022], [2.669, 1.258, 12.396], [4.21, 3.451, 8.815], [8.308, 0.746, 9.456], [5.779, 0.469, 15.854], [0.758, 9.667, 9.083], [7.537, 4.146, 18.062], [0.987, 2.714, 5.401], [4.427, 3.67, 10.427], [1.383, 4.032, 7.552], [1.86, 5.415, 5.389], [4.829, 0.07, 7.677], [0.812, 2.902, 10.099], [8.626, 2.105, 10.365], [2.594, 0.757, 6.474], [7.766, 3.491, 6.469], [6.934, 9.658, 13.091], [0.278, 0.039, 5.593], [2.464, 6.873, 5.859], [0.279, 6.174, 14.726], [0.528, 1.597, 7.782], [0.219, 7.16, 10.742], [1.073, 1.298, 6.252], [2.963, 4.015, 18.984], [5.54, 8.639, 11.165], [6.389, 10.136, 17.663], [2.469, 8.687, 23.317], [0.998, 8.69, 21.923], [5.444, 10.341, 20.118], [8.969, 8.698, 21.716], [2.47, 1.685, 23.316], [10.254, 4.921, 16.15], [5.11, 7.391, 15.174], [4.928, 7.008, 20.141], [1.323, 10.438, 23.737], [1.175, 3.637, 15.979], [2.47, 5.183, 23.314], [10.386, 3.436, 22.201], [3.187, 2.244, 16.959], [7.723, 5.189, 23.301], [3.768, 6.936, 23.686], [5.132, 6.938, 22.211], [9.723, 1.736, 19.132], [3.766, 10.436, 23.692], [5.123, 3.214, 20.09], [9.018, 4.814, 17.863], [9.99, 7.051, 20.076], [8.969, 1.688, 21.719], [7.909, 0.263, 18.972], [1.001, 5.186, 21.918], [5.13, 10.437, 22.213], [4.591, 5.144, 19.52], [4.152, 10.024, 13.763], [9.767, 1.71, 17.152], [6.516, 5.268, 18.628], [3.715, 8.691, 21.731], [1.436, 10.107, 16.652], [0.997, 5.631, 17.636], [10.37, 3.428, 20.037], [4.067, 4.376, 15.557], [6.245, 8.689, 21.917], [5.134, 3.437, 22.21], [8.856, 8.689, 19.516], [7.188, 8.108, 18.622], [6.247, 1.686, 21.924], [7.138, 8.887, 16.192], [10.388, 6.938, 22.199], [1.242, 9.701, 18.568], [9.02, 6.941, 23.669], [6.577, 10.436, 23.735], [7.722, 8.689, 23.302], [8.973, 5.19, 21.716], [6.041, 7.063, 17.226], [1.322, 3.438, 23.737], [9.018, 10.44, 23.679], [3.719, 1.684, 21.73], [7.832, 2.897, 19.032], [1.154, 1.617, 16.459], [9.984, 8.758, 17.92], [7.724, 1.686, 23.306], [10.384, 10.44, 22.204], [3.767, 3.433, 23.686], [4.019, 8.78, 19.597], [5.757, 9.288, 14.694], [6.247, 5.189, 21.916], [6.578, 3.441, 23.732], [1.325, 6.935, 23.732], [2.274, 8.104, 19.041], [9.018, 3.439, 23.672], [0.633, 5.348, 12.91], [3.719, 5.184, 21.73], [3.437, 1.956, 19.011], [1.001, 1.689, 21.921], [6.579, 6.94, 23.73], [10.279, 10.365, 20.002], [4.282, 5.992, 17.705], [3.237, 5.256, 11.198], [4.497, 5.716, 14.193], [5.334, 1.487, 18.147], [9.971, 8.839, 15.359], [8.803, 4.15, 14.942], [7.41, 6.097, 16.073], [6.302, 4.636, 14.108], [6.5, 1.605, 19.846], [1.006, 1.178, 14.488], [1.299, 1.58, 18.616], [6.617, 3.423, 11.886], [4.938, 2.433, 15.875], [10.496, 5.301, 19.32], [5.124, 6.036, 12.01], [2.722, 5.694, 13.039], [6.84, 3.624, 16.598], [2.739, 4.609, 17.047], [2.982, 0.035, 19.41]]}, "structure_after_r2SCAN": {"cell_angstrom": [10.5, 10.5, 29.0], "elements": "O O Si O Si O Si O O O O Si O Si O O Si O O O O O O Si O O O O Si O O O Si Si Si O O Si O O Si O Si O O Si Si O O Si O Si Si O Si Si O O O O O O O O O O O Si O O Si Si O O Hf Hf O O O Hf Hf O O O O Hf Hf O Hf O Hf Hf O O O O O O O Hf Hf O O O O O O O O O Hf Hf O O O Hf Hf O O Hf O Hf O O O O Hf O Hf Hf O Hf Hf O O O O O Hf O Hf O O O O Sc Sc O Ba O O O Sc O O Ba Sc Sc O O O Sc O", "tags": "0000110011101101010100000011000010000101101100111010111101000110010010101112212211121221222121112122111121111221121212222122211122211222121212211111111111111111111", "positions_angstrom": [[2.664, 7.051, 7.479], [5.564, 3.476, 7.951], [6.219, 0.589, 6.981], [2.446, 10.055, 8.891], [4.235, 0.857, 12.91], [10.285, 7.066, 12.255], [6.163, 3.412, 6.45], [1.375, 8.033, 5.447], [4.972, 8.708, 17.609], [6.858, 6.576, 10.063], [1.352, 5.886, 10.71], [8.824, 4.387, 7.268], [4.82, 2.065, 13.808], [6.386, 9.924, 11.582], [7.292, 1.156, 8.093], [1.515, 3.42, 12.884], [5.41, 6.345, 5.957], [4.104, 6.902, 9.911], [6.736, 7.254, 5.648], [9.833, -0.002, 9.338], [0.376, 8.959, 7.698], [8.032, 5.595, 7.948], [9.531, 3.603, 8.509], [0.558, 3.048, 8.531], [3.46, 4.846, 8.529], [6.916, 9.828, 6.246], [5.369, 0.705, 11.662], [7.44, 10.249, 10.39], [0.179, 8.973, 6.1], [4.008, 6.889, 5.263], [3.392, 2.081, 8.551], [5.607, 4.732, 5.633], [1.416, 1.807, 12.955], [7.649, 8.38, 6.438], [3.836, 6.4, 8.406], [9.908, 4.815, 6.128], [5.872, 1.86, 5.984], [7.46, 4.595, 15.219], [5.21, 6.528, 7.555], [0.889, 8.548, 10.268], [10.042, 2.674, 11.128], [7.77, 8.082, 8.049], [5.514, 7.047, 10.831], [9.49, 6.866, 9.71], [9.162, 8.438, 5.801], [3.307, 0.58, 7.928], [8.065, 6.809, 8.998], [10.577, 1.452, 12.046], [9.627, 4.054, 11.834], [0.934, 4.253, 6.022], [2.776, 1.186, 12.276], [4.21, 3.451, 8.815], [8.34, 0.71, 9.441], [5.853, 0.362, 15.763], [0.775, 9.644, 9.09], [7.647, 4.054, 17.953], [0.987, 2.714, 5.401], [4.44, 3.646, 10.414], [1.383, 4.032, 7.552], [1.86, 5.415, 5.389], [4.829, 0.07, 7.677], [0.834, 2.892, 10.084], [8.666, 2.054, 10.355], [2.594, 0.757, 6.474], [7.766, 3.491, 6.469], [7.026, 9.576, 13.028], [0.278, 0.039, 5.593], [2.464, 6.873, 5.859], [0.354, 6.092, 14.701], [0.528, 1.597, 7.782], [0.248, 7.12, 10.725], [1.073, 1.298, 6.252], [3.071, 3.892, 18.898], [5.556, 8.6, 11.139], [6.483, 10.032, 17.575], [2.559, 8.595, 23.185], [1.089, 8.598, 21.792], [5.542, 10.259, 19.965], [9.06, 8.606, 21.584], [2.561, 1.593, 23.184], [10.373, 4.791, 16.1], [5.196, 7.291, 15.111], [5.031, 6.913, 20.009], [1.414, 10.346, 23.606], [1.315, 3.553, 15.832], [2.56, 5.091, 23.182], [10.477, 3.344, 22.069], [3.288, 2.14, 16.875], [7.814, 5.096, 23.169], [3.858, 6.843, 23.555], [5.223, 6.845, 22.079], [9.837, 1.646, 19.008], [3.857, 10.344, 23.56], [5.242, 3.107, 19.968], [9.117, 4.74, 17.777], [10.097, 6.971, 19.948], [9.06, 1.595, 21.587], [8.029, 0.172, 18.844], [1.092, 5.093, 21.786], [5.221, 10.345, 22.082], [4.697, 5.038, 19.424], [4.246, 9.929, 13.656], [9.874, 1.73, 17.022], [6.613, 5.161, 18.517], [3.806, 8.599, 21.599], [1.514, 10.031, 16.528], [1.112, 5.495, 17.561], [10.463, 3.325, 19.92], [4.188, 4.26, 15.476], [6.336, 8.596, 21.786], [5.224, 3.344, 22.079], [8.958, 8.6, 19.4], [7.28, 8.027, 18.519], [6.338, 1.593, 21.792], [7.239, 8.791, 16.092], [10.479, 6.845, 22.068], [1.33, 9.591, 18.437], [9.111, 6.848, 23.537], [6.667, 10.343, 23.604], [7.813, 8.596, 23.171], [9.064, 5.097, 21.584], [6.138, 6.962, 17.143], [1.413, 3.345, 23.606], [9.109, 10.348, 23.548], [3.81, 1.592, 21.598], [7.944, 2.802, 18.912], [1.268, 1.541, 16.362], [10.075, 8.664, 17.794], [7.815, 1.594, 23.175], [10.475, 10.348, 22.072], [3.858, 3.34, 23.555], [4.097, 8.67, 19.474], [5.835, 9.187, 14.63], [6.338, 5.096, 21.785], [6.668, 3.348, 23.6], [1.416, 6.842, 23.6], [2.366, 7.995, 18.887], [9.108, 3.347, 23.54], [0.654, 5.279, 12.908], [3.81, 5.091, 21.599], [3.556, 1.839, 18.928], [1.092, 1.596, 21.79], [6.669, 6.847, 23.599], [10.386, 10.258, 19.876], [4.372, 5.872, 17.611], [3.238, 5.208, 11.202], [4.574, 5.628, 14.146], [5.453, 1.415, 18.025], [10.079, 8.716, 15.232], [8.926, 4.088, 14.814], [7.52, 6.023, 15.972], [6.407, 4.594, 14.016], [6.624, 1.512, 19.737], [1.157, 1.129, 14.378], [1.39, 1.472, 18.504], [6.647, 3.341, 11.858], [5.053, 2.319, 15.834], [10.604, 5.205, 19.251], [5.136, 5.99, 11.975], [2.739, 5.672, 13.021], [6.976, 3.541, 16.477], [2.854, 4.499, 16.974], [3.074, -0.076, 19.287]]}, "run_times": ["melt and quench of 2 cells with the learned potential PET-MAD, 64 runs (163 atoms): 2,089 to 5,390 s each on 4 vCPUs (AMD EPYC, Intel Xeon).", "r²SCAN relaxation, 128 runs (163 atoms): 116 to 1,160 s each on 16 vCPUs (AMD EPYC, Intel Xeon).", "HSE06 single point, 4 runs (163 atoms): 442 to 1,558 s each on 16 vCPUs (AMD EPYC, Intel Xeon)."]}